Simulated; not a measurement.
{"formula": "Sr3Y(BO3)3", "space_group": "R-3", "property": "shifts of the vibrations at Γ with pressure", "method": {"name": "harmonic modes at Γ, from force constants by perturbation theory in r²SCAN, in cells with 2% less and more volume, with the shape and atoms relaxed", "program": "The DFT code, with our own scripts for the modes and their slopes", "known_error": "In our tests on 14 insulators without moments, half of 62 measured slopes, all under 10 cm⁻¹ per GPa, were met within 0.4, and nine in ten within 1.1."}, "notes": ["A Grüneisen parameter is −d ln ν/d ln V, and a slope is that times the frequency over the bulk modulus, both at zero pressure and 0 K.", "In our tests, two codes' Grüneisen parameters differed by up to 0.15 for lines above 170 cm⁻¹, and mostly by up to 0.4 for those from 90 to 150, and none under 90 was compared. For a line near 90 cm⁻¹ that pressure softens fast, they were −5.9 and −4.4.", "Polar modes are taken at their transverse frequencies.", "The remaining notes are on the crystal's structure and ground state.", "The gap in r²SCAN is typically 20 to 30% too narrow, by our tests."], "structure": {"cell": {"a": 12.372, "c": 9.382}, "sites": [["Sr", "18f", 0.0418, 0.4647, 0.3132], ["Y", "3a", 0, 0, 0], ["Y", "3b", 0, 0, 0.5], ["B", "18f", 0.0561, 0.2013, 0.2378], ["O", "18f", 0.0068, 0.7408, 0.8072], ["O", "18f", 0.0465, 0.8797, 0.1443], ["O", "18f", 0.0584, 0.1763, 0.3816]], "relaxed_in": "r²SCAN", "starting_structure": "a calculated one from the Materials Project"}, "values": {"highest_mode_slope_cm-1_per_GPa": 7.0, "highest_mode_gruneisen_parameter": 0.32, "least_gruneisen_parameter_of_modes_from_50_cm-1": null, "modes": [{"frequency_cm-1": 69, "symmetry": "Ag", "allowed_in": "Raman", "gruneisen_parameter": null, "slope_cm-1_per_GPa": null, "kinetic_energy_and_motion": "Sr 57%, O 41%"}, {"frequency_cm-1": 80, "symmetry": "Au", "allowed_in": "infrared", "gruneisen_parameter": null, "slope_cm-1_per_GPa": null, "kinetic_energy_and_motion": "Sr 64%, O 31%"}, {"frequency_cm-1": 92, "symmetry": "Eu", "allowed_in": "infrared", "gruneisen_parameter": null, "slope_cm-1_per_GPa": null, "kinetic_energy_and_motion": "Sr 72%, Y 16%"}, {"frequency_cm-1": 98, "symmetry": "Eg", "allowed_in": "Raman", "gruneisen_parameter": null, "slope_cm-1_per_GPa": null, "kinetic_energy_and_motion": "Sr 92%"}, {"frequency_cm-1": 108, "symmetry": "Ag", "allowed_in": "Raman", "gruneisen_parameter": -1.6, "slope_cm-1_per_GPa": -2.8, "kinetic_energy_and_motion": "Sr 85%"}, {"frequency_cm-1": 108, "symmetry": "Eu", "allowed_in": "infrared", "gruneisen_parameter": null, "slope_cm-1_per_GPa": null, "kinetic_energy_and_motion": "Sr 57%, O 28%"}, {"frequency_cm-1": 109, "symmetry": "Au", "allowed_in": "infrared", "gruneisen_parameter": 0.9, "slope_cm-1_per_GPa": 1.6, "kinetic_energy_and_motion": "Sr 40%, O 30%, Y 25%"}, {"frequency_cm-1": 121, "symmetry": "Eg", "allowed_in": "Raman", "gruneisen_parameter": 3.4, "slope_cm-1_per_GPa": 6.8, "kinetic_energy_and_motion": "Sr 73%, O 25%"}, {"frequency_cm-1": 123, "symmetry": "Ag", "allowed_in": "Raman", "gruneisen_parameter": null, "slope_cm-1_per_GPa": null, "kinetic_energy_and_motion": "Sr 51%, O 45%"}, {"frequency_cm-1": 129, "symmetry": "Au", "allowed_in": "infrared", "gruneisen_parameter": 2.2, "slope_cm-1_per_GPa": 4.8, "kinetic_energy_and_motion": "Sr 45%, Y 41%"}, {"frequency_cm-1": 137, "symmetry": "Ag", "allowed_in": "Raman", "gruneisen_parameter": 2.4, "slope_cm-1_per_GPa": 5.5, "kinetic_energy_and_motion": "Sr 48%, O 44%"}, {"frequency_cm-1": 139, "symmetry": "Eu", "allowed_in": "infrared", "gruneisen_parameter": 0.9, "slope_cm-1_per_GPa": 2.1, "kinetic_energy_and_motion": "O 38%, Y 31%, Sr 29%"}, {"frequency_cm-1": 148, "symmetry": "Au", "allowed_in": "infrared", "gruneisen_parameter": null, "slope_cm-1_per_GPa": null, "kinetic_energy_and_motion": "O 43%, Sr 33%, Y 19%"}, {"frequency_cm-1": 153, "symmetry": "Eu", "allowed_in": "infrared", "gruneisen_parameter": null, "slope_cm-1_per_GPa": null, "kinetic_energy_and_motion": "O 53%, Y 24%, Sr 19%"}, {"frequency_cm-1": 154, "symmetry": "Eg", "allowed_in": "Raman", "gruneisen_parameter": 1.2, "slope_cm-1_per_GPa": 3.0, "kinetic_energy_and_motion": "Sr 74%, O 23%"}, {"frequency_cm-1": 172, "symmetry": "Eu", "allowed_in": "infrared", "gruneisen_parameter": -0.14, "slope_cm-1_per_GPa": -0.4, "kinetic_energy_and_motion": "O 65%; shifts BO₃ groups"}, {"frequency_cm-1": 173, "symmetry": "Eg", "allowed_in": "Raman", "gruneisen_parameter": null, "slope_cm-1_per_GPa": null, "kinetic_energy_and_motion": "O 74%, Sr 24%; turns BO₃ groups"}, {"frequency_cm-1": 183, "symmetry": "Ag", "allowed_in": "Raman", "gruneisen_parameter": 0.95, "slope_cm-1_per_GPa": 2.9, "kinetic_energy_and_motion": "O 50%, Sr 45%"}, {"frequency_cm-1": 190, "symmetry": "Eg", "allowed_in": "Raman", "gruneisen_parameter": 0.62, "slope_cm-1_per_GPa": 1.9, "kinetic_energy_and_motion": "O 77%; shifts BO₃ groups"}, {"frequency_cm-1": 190, "symmetry": "Eu", "allowed_in": "infrared", "gruneisen_parameter": 1.35, "slope_cm-1_per_GPa": 4.2, "kinetic_energy_and_motion": "O 50%, Sr 38%"}, {"frequency_cm-1": 194, "symmetry": "Au", "allowed_in": "infrared", "gruneisen_parameter": -0.43, "slope_cm-1_per_GPa": -1.4, "kinetic_energy_and_motion": "O 55%, Sr 30%"}, {"frequency_cm-1": 196, "symmetry": "Au", "allowed_in": "infrared", "gruneisen_parameter": 1.19, "slope_cm-1_per_GPa": 3.8, "kinetic_energy_and_motion": "O 60%, Sr 24%"}, {"frequency_cm-1": 214, "symmetry": "Eg", "allowed_in": "Raman", "gruneisen_parameter": 0.72, "slope_cm-1_per_GPa": 2.5, "kinetic_energy_and_motion": "O 73%, Sr 21%"}, {"frequency_cm-1": 215, "symmetry": "Eu", "allowed_in": "infrared", "gruneisen_parameter": 1.04, "slope_cm-1_per_GPa": 3.7, "kinetic_energy_and_motion": "O 74%"}, {"frequency_cm-1": 224, "symmetry": "Ag", "allowed_in": "Raman", "gruneisen_parameter": 1.2, "slope_cm-1_per_GPa": 4.4, "kinetic_energy_and_motion": "O 84%; turns BO₃ groups"}, {"frequency_cm-1": 226, "symmetry": "Au", "allowed_in": "infrared", "gruneisen_parameter": 1.62, "slope_cm-1_per_GPa": 6.0, "kinetic_energy_and_motion": "O 62%, Y 27%"}, {"frequency_cm-1": 243, "symmetry": "Ag", "allowed_in": "Raman", "gruneisen_parameter": 1.0, "slope_cm-1_per_GPa": 4.0, "kinetic_energy_and_motion": "O 83%, B 15%; shifts BO₃ groups"}, {"frequency_cm-1": 250, "symmetry": "Au", "allowed_in": "infrared", "gruneisen_parameter": 0.5, "slope_cm-1_per_GPa": 2.1, "kinetic_energy_and_motion": "O 68%, Y 21%"}, {"frequency_cm-1": 253, "symmetry": "Eu", "allowed_in": "infrared", "gruneisen_parameter": 0.84, "slope_cm-1_per_GPa": 3.5, "kinetic_energy_and_motion": "O 54%, Y 25%"}, {"frequency_cm-1": 270, "symmetry": "Eg", "allowed_in": "Raman", "gruneisen_parameter": 0.59, "slope_cm-1_per_GPa": 2.6, "kinetic_energy_and_motion": "O 83%; shifts BO₃ groups"}, {"frequency_cm-1": 312, "symmetry": "Eg", "allowed_in": "Raman", "gruneisen_parameter": 0.93, "slope_cm-1_per_GPa": 4.8, "kinetic_energy_and_motion": "O 88%"}, {"frequency_cm-1": 315, "symmetry": "Eu", "allowed_in": "infrared", "gruneisen_parameter": 1.69, "slope_cm-1_per_GPa": 8.7, "kinetic_energy_and_motion": "O 77%, Y 15%; turns BO₃ groups"}, {"frequency_cm-1": 322, "symmetry": "Eg", "allowed_in": "Raman", "gruneisen_parameter": 1.64, "slope_cm-1_per_GPa": 8.7, "kinetic_energy_and_motion": "O 95%; turns BO₃ groups"}, {"frequency_cm-1": 323, "symmetry": "Au", "allowed_in": "infrared", "gruneisen_parameter": 1.29, "slope_cm-1_per_GPa": 6.9, "kinetic_energy_and_motion": "O 74%, Y 18%; stretches Y–O"}, {"frequency_cm-1": 341, "symmetry": "Eu", "allowed_in": "infrared", "gruneisen_parameter": 1.16, "slope_cm-1_per_GPa": 6.5, "kinetic_energy_and_motion": "O 70%, Y 25%; stretches Y–O"}, {"frequency_cm-1": 343, "symmetry": "Au", "allowed_in": "infrared", "gruneisen_parameter": 1.51, "slope_cm-1_per_GPa": 8.5, "kinetic_energy_and_motion": "O 87%; turns BO₃ groups"}, {"frequency_cm-1": 360, "symmetry": "Ag", "allowed_in": "Raman", "gruneisen_parameter": 0.46, "slope_cm-1_per_GPa": 2.7, "kinetic_energy_and_motion": "O 90%"}, {"frequency_cm-1": 407, "symmetry": "Ag", "allowed_in": "Raman", "gruneisen_parameter": 1.19, "slope_cm-1_per_GPa": 8.0, "kinetic_energy_and_motion": "O 90%; turns BO₃ groups"}, {"frequency_cm-1": 579, "symmetry": "Au", "allowed_in": "infrared", "gruneisen_parameter": 0.32, "slope_cm-1_per_GPa": 3.0, "kinetic_energy_and_motion": "O 90%; bends BO₃ groups"}, {"frequency_cm-1": 580, "symmetry": "Eg", "allowed_in": "Raman", "gruneisen_parameter": 0.26, "slope_cm-1_per_GPa": 2.5, "kinetic_energy_and_motion": "O 89%; bends BO₃ groups"}, {"frequency_cm-1": 582, "symmetry": "Eu", "allowed_in": "infrared", "gruneisen_parameter": 0.27, "slope_cm-1_per_GPa": 2.6, "kinetic_energy_and_motion": "O 89%; bends BO₃ groups"}, {"frequency_cm-1": 586, "symmetry": "Ag", "allowed_in": "Raman", "gruneisen_parameter": 0.32, "slope_cm-1_per_GPa": 3.1, "kinetic_energy_and_motion": "O 90%; bends BO₃ groups"}, {"frequency_cm-1": 591, "symmetry": "Au", "allowed_in": "infrared", "gruneisen_parameter": 0.12, "slope_cm-1_per_GPa": 1.2, "kinetic_energy_and_motion": "O 91%; bends BO₃ groups"}, {"frequency_cm-1": 603, "symmetry": "Eg", "allowed_in": "Raman", "gruneisen_parameter": 0.23, "slope_cm-1_per_GPa": 2.3, "kinetic_energy_and_motion": "O 91%; bends BO₃ groups"}, {"frequency_cm-1": 603, "symmetry": "Ag", "allowed_in": "Raman", "gruneisen_parameter": 0.29, "slope_cm-1_per_GPa": 2.9, "kinetic_energy_and_motion": "O 88%; bends BO₃ groups"}, {"frequency_cm-1": 608, "symmetry": "Eu", "allowed_in": "infrared", "gruneisen_parameter": 0.17, "slope_cm-1_per_GPa": 1.7, "kinetic_energy_and_motion": "O 91%; bends BO₃ groups"}, {"frequency_cm-1": 751, "symmetry": "Eu", "allowed_in": "infrared", "gruneisen_parameter": -0.13, "slope_cm-1_per_GPa": -1.6, "kinetic_energy_and_motion": "B 80%, O 20%; bends BO₃ groups"}, {"frequency_cm-1": 756, "symmetry": "Au", "allowed_in": "infrared", "gruneisen_parameter": -0.11, "slope_cm-1_per_GPa": -1.4, "kinetic_energy_and_motion": "B 80%, O 20%; bends BO₃ groups"}, {"frequency_cm-1": 767, "symmetry": "Eg", "allowed_in": "Raman", "gruneisen_parameter": -0.05, "slope_cm-1_per_GPa": -0.6, "kinetic_energy_and_motion": "B 78%, O 22%; bends BO₃ groups"}, {"frequency_cm-1": 771, "symmetry": "Ag", "allowed_in": "Raman", "gruneisen_parameter": -0.04, "slope_cm-1_per_GPa": -0.5, "kinetic_energy_and_motion": "B 76%, O 24%; bends BO₃ groups"}, {"frequency_cm-1": 931, "symmetry": "Au", "allowed_in": "infrared", "gruneisen_parameter": 0.19, "slope_cm-1_per_GPa": 2.9, "kinetic_energy_and_motion": "O 99%; stretches B–O symmetrically"}, {"frequency_cm-1": 934, "symmetry": "Eu", "allowed_in": "infrared", "gruneisen_parameter": 0.21, "slope_cm-1_per_GPa": 3.3, "kinetic_energy_and_motion": "O 99%; stretches B–O symmetrically"}, {"frequency_cm-1": 937, "symmetry": "Eg", "allowed_in": "Raman", "gruneisen_parameter": 0.23, "slope_cm-1_per_GPa": 3.5, "kinetic_energy_and_motion": "O 99%; stretches B–O symmetrically"}, {"frequency_cm-1": 945, "symmetry": "Ag", "allowed_in": "Raman", "gruneisen_parameter": 0.2, "slope_cm-1_per_GPa": 3.1, "kinetic_energy_and_motion": "O 99%; stretches B–O symmetrically"}, {"frequency_cm-1": 1195, "symmetry": "Au", "allowed_in": "infrared", "gruneisen_parameter": 0.33, "slope_cm-1_per_GPa": 6.4, "kinetic_energy_and_motion": "B 76%, O 24%; stretches B–O antisymmetrically"}, {"frequency_cm-1": 1200, "symmetry": "Eg", "allowed_in": "Raman", "gruneisen_parameter": 0.34, "slope_cm-1_per_GPa": 6.7, "kinetic_energy_and_motion": "B 74%, O 26%; stretches B–O antisymmetrically"}, {"frequency_cm-1": 1221, "symmetry": "Eu", "allowed_in": "infrared", "gruneisen_parameter": 0.2, "slope_cm-1_per_GPa": 4.0, "kinetic_energy_and_motion": "B 74%, O 26%; stretches B–O antisymmetrically"}, {"frequency_cm-1": 1292, "symmetry": "Ag", "allowed_in": "Raman", "gruneisen_parameter": 0.1, "slope_cm-1_per_GPa": 2.0, "kinetic_energy_and_motion": "B 71%, O 29%; stretches B–O antisymmetrically"}, {"frequency_cm-1": 1299, "symmetry": "Eu", "allowed_in": "infrared", "gruneisen_parameter": 0.44, "slope_cm-1_per_GPa": 9.4, "kinetic_energy_and_motion": "B 73%, O 27%; stretches B–O antisymmetrically"}, {"frequency_cm-1": 1309, "symmetry": "Eg", "allowed_in": "Raman", "gruneisen_parameter": 0.26, "slope_cm-1_per_GPa": 5.6, "kinetic_energy_and_motion": "B 73%, O 27%; stretches B–O antisymmetrically"}, {"frequency_cm-1": 1317, "symmetry": "Ag", "allowed_in": "Raman", "gruneisen_parameter": 0.36, "slope_cm-1_per_GPa": 7.8, "kinetic_energy_and_motion": "B 72%, O 28%; stretches B–O antisymmetrically"}, {"frequency_cm-1": 1317, "symmetry": "Au", "allowed_in": "infrared", "gruneisen_parameter": 0.32, "slope_cm-1_per_GPa": 7.0, "kinetic_energy_and_motion": "B 73%, O 27%; stretches B–O antisymmetrically"}], "bulk_modulus_GPa": 61, "percent_change_of_axes_for_1_percent_of_volume": {"a": 0.35, "c": 0.29}}, "ground_state": {"method": "r²SCAN", "program": "dft", "energy_above_hull_meV_per_atom": 7, "magnetic_order": "none"}, "notes_on_the_results": {"notes": ["The lines at 69, 80, 92, 98, 108, 123, 148, 153 and 173 cm⁻¹ move too unevenly on the two sides to have a single slope. Squeezing and stretching give Grüneisen parameters of 8.26 and −2.59 at 69 cm⁻¹; 1.59 and −4.85 at 80 cm⁻¹; 0.20 and −1.56 at 92 cm⁻¹; 1.33 and −0.53 at 98 cm⁻¹; 3.42 and 1.54 at 108 cm⁻¹; 1.83 and 0.34 at 123 cm⁻¹; −1.10 and −2.38 at 148 cm⁻¹; 1.90 and 0.40 at 153 cm⁻¹; 0.69 and −0.91 at 173 cm⁻¹. Any other figure for such a line is the mean of the two sides', and counts as no value.", "A separate calculation of its harmonic spectrum, by frozen waves, found no imaginary mode at its own wavevectors."]}, "run_times": {"this_property": ["r²SCAN relaxation in a fixed cell, 5 runs (32 atoms, 100 k-points): from 14 s (1 step) to 34 s (5 steps) on 16 vCPUs (AMD EPYC), summing to 2.1 min.", "r²SCAN DFPT Γ-point phonons with their ground state, 3 runs (32 atoms, 3×3×3 k-mesh): 41 to 45 s each on 16 vCPUs (AMD EPYC), summing to 2.1 min.", "Together these used 68 vCPU-minutes."]}}